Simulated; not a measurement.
{"formula": "Sr2CuAsN", "space_group": "P2_1/m", "property": "band gap", "method": {"name": "HSE06, without phonons or spin–orbit coupling", "program": "dft", "known_error": "In our tests HSE06 closed several narrow gaps, of up to 0.3 eV, and an optical one of 0.75 eV. A zero can also be false where the real crystal has a lower symmetry."}, "notes": ["The calculation keeps the crystal's symmetry, so it could miss a gap that needs orbitals or charges to order, or atoms to pair."], "values": {"band_gap_eV": 0.0}, "structure": {"cell": {"a": 6.835, "b": 3.847, "c": 8.824, "beta": 109.03}, "sites": [["Sr", "2e", 0.1981, 0.25, 0.3788], ["Sr", "2e", 0.2086, 0.25, 0.9684], ["Cu", "2e", 0.5335, 0.25, 0.7536], ["As", "2e", 0.6851, 0.25, 0.3017], ["N", "2e", 0.8207, 0.25, 0.8287]], "relaxed_in": "r²SCAN", "starting_structure": "a calculated one from the Alexandria database"}, "ground_state": {"method": "r²SCAN", "program": "dft", "energy_above_hull_meV_per_atom": 59, "band_gap_eV": 0.0, "magnetic_order": "none"}, "run_times": {"this_property": ["HSE06 single point with band energies (10 atoms, 72 k-points, bands at 8 k-points): 34 s on 16 vCPUs (Intel Xeon).", "HSE06 single point (10 atoms, 72 k-points): 30 s on 16 vCPUs (AMD EPYC).", "Together these used 17 vCPU-minutes."]}}